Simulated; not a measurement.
{"formula": "Mg3In4Ga2", "space_group": "C2/c", "property": "electric field gradients and quadrupole couplings", "method": {"name": "r²SCAN", "program": "dft", "known_error": "In our tests on 74 crystals, 83 quadrupole couplings of various elements lay typically 10% from the measured ones, and within 25% four times in five, though small ones can be far off."}, "notes": ["The gradients are for atoms at rest. Vzz is the tensor's principal value of largest size. A coupling is the size of eQVzz/h, for the isotope's tabulated quadrupole moment Q (Stone, IAEA, INDC(NDS)-0833, 2021). A site's number counts its element's sites in the structure's order.", "Spin–orbit coupling is left out, which can move the gradients at and beside In. In our tests it moved some heavy elements' by next to nothing, and Bi's in Bi₂Se₃ by over half."], "caution": "Some of these results are doubtful; see the notes after them.", "structure": {"cell": {"a": 15.147, "b": 5.472, "c": 10.502, "beta": 111.43}, "sites": [["Mg", "4e", 0, 0.0792, 0.25], ["Mg", "8f", 0.1224, 0.4117, 0.8591], ["In", "8f", 0.0528, 0.2598, 0.5539], ["In", "8f", 0.1819, 0.2482, 0.1629], ["Ga", "8f", 0.1915, 0.0827, 0.4339]], "relaxed_in": "r²SCAN", "starting_structure": "a calculated one from the Alexandria database"}, "values": {"sites": {"Mg1": {"Vzz_1e21_V_per_m2": -0.8, "asymmetry": 0.03, "isotope": "25Mg", "quadrupole_coupling_size_MHz": 3.83, "highest_NQR_line_MHz": 1.15}, "Mg2": {"Vzz_1e21_V_per_m2": -0.41, "asymmetry": 0.95, "isotope": "25Mg", "quadrupole_coupling_size_MHz": 1.96, "highest_NQR_line_MHz": 0.522}, "In1": {"Vzz_1e21_V_per_m2": -8.16, "asymmetry": 0.62, "isotope": "115In", "quadrupole_coupling_size_MHz": 152, "highest_NQR_line_MHz": 24.6}, "In2": {"Vzz_1e21_V_per_m2": -7.18, "asymmetry": 0.8, "isotope": "115In", "quadrupole_coupling_size_MHz": 134, "highest_NQR_line_MHz": 21.1}, "Ga": {"Vzz_1e21_V_per_m2": -6.2, "asymmetry": 0.65, "Vzz_axis": "towards a neighbouring Ga", "isotope": "69Ga", "quadrupole_coupling_size_MHz": 25.6, "highest_NQR_line_MHz": 13.7}}}, "ground_state": {"method": "r²SCAN", "program": "dft", "energy_above_hull_meV_per_atom": 75, "magnetic_order": "none"}, "notes_on_the_results": {"notes": ["By Löwdin's projections, Ga's p orbital along the axis of Vzz holds 0.92 electrons, and the two across it 0.78 each on average. These counts move charge from anions to cations, so they compare only between sites with like neighbours, and to about 0.03 electron. In our tests an imbalance of under 0.2 electron followed the gradient poorly.", "At Mg1, Mg2, In1 and In2, a coarser mesh of k-points may change the gradient by up to a quarter, or by 0.04 × 10²¹ V/m² where it is small.", "Where the asymmetry is near 1, Vzz's sign and axis say little."]}, "run_times": {"this_property": ["r²SCAN single point with electric field gradients, 2 runs (18 atoms): 13 s (240 k-points) and 40 s (525 k-points) on 16 vCPUs.", "r²SCAN single point (18 atoms, 240 k-points): 46 s on 16 vCPUs (Intel Xeon).", "Together these used 26 vCPU-minutes."]}}